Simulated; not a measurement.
{"formula": "Ca2Ni2Si", "space_group": "C2/c", "property": "electric field gradients and quadrupole couplings", "method": {"name": "r²SCAN", "program": "our DFT code", "known_error": "In our tests on 74 crystals, 83 quadrupole couplings of various elements lay typically 10% from the measured ones, and within 25% four times in five, though small ones can be far off."}, "notes": ["The gradients are for atoms at rest. Vzz is the tensor's principal value of largest size. A coupling is the size of eQVzz/h, for the isotope's tabulated quadrupole moment Q (Stone, IAEA, INDC(NDS)-0833, 2021).", "The gradient at Ni is less sure than the known error says. In our repeats of gradients over 0.3 × 10²¹ V/m² that passed our other checks, our DFT code's and VASP's sizes differed by over a quarter at 17 of 48 sites of Ni and 12 of 44 of Ir, against 4% of all others."], "caution": "Some of these results are doubtful; see the notes after them.", "structure": {"cell": {"a": 9.156, "b": 5.54, "c": 7.461, "beta": 100.94}, "sites": [["Ca", "8f", 0.1538, 0.1181, 0.1535], ["Ni", "8f", 0.1177, 0.3741, 0.5038], ["Si", "4e", 0, 0.5938, 0.25]], "relaxed_in": "r²SCAN", "starting_structure": "a calculated one from the Alexandria database"}, "values": {"sites": {"Ca": {"Vzz_1e21_V_per_m2": 3.62, "asymmetry": 0.79, "Vzz_axis": "at 82° to its shortest bond (to Ni)", "isotope": "43Ca", "quadrupole_coupling_size_MHz": 3.57, "highest_NQR_line_MHz": 0.715}, "Ni": {"Vzz_1e21_V_per_m2": 3.45, "asymmetry": 0.97, "isotope": "61Ni", "quadrupole_coupling_size_MHz": 13.5, "highest_NQR_line_MHz": 7.75}, "Si": {"Vzz_1e21_V_per_m2": -2.46, "asymmetry": 0.46}}}, "ground_state": {"method": "r²SCAN", "program": "our DFT code", "energy_above_hull_meV_per_atom": 19, "magnetic_order": "none"}, "notes_on_the_results": {"notes": ["At Ni and Si, a coarser mesh of k-points may change the gradient by up to a quarter, or by 0.04 × 10²¹ V/m² where it is small.", "Where the asymmetry is near 1, Vzz's sign and axis say little."]}, "run_times": {"this_property": ["Our DFT code, r²SCAN single point with electric field gradients, 2 runs (10 atoms): 20 s (1,008 k-points) and 37 s (2,250 k-points) on 16 vCPUs (AMD EPYC)."]}}